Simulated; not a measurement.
{"formula": "TlSc5S8", "space_group": "C2/m", "property": "relaxed structure and formation energy", "method": {"name": "r²SCAN", "program": "our DFT code", "known_error": "On compounds other than oxides and halides in our tests, it missed measured formation enthalpies by 0.06 eV per atom and volumes by 1.6% on average. Its competing phases and elements may have used any of our builds. Put on one zero, their energies agreed within 0.13 meV per atom in nine of ten, but about one magnetic run in fifty ended in another state."}, "notes": ["A learned potential took the relaxation's first steps, and DFT finished it. No distortion of lower symmetry was looked for, except any that an order of spins or orbitals brings, so the crystal may be unstable against one.", "The values with spin–orbit coupling rest on a further run, with no atom moved. All the others leave it out. In our tests on six compounds, our DFT code and VASP differed by 0.01 eV per atom on average in the coupling's effect on the formation energy.", "The hull is built from a list of measured and predicted phases of these elements, in the same method. Most of those were relaxed by a learned potential and then loosely by DFT, which in a few left the potential's cell as it was.", "In our tests the cohesive energies of 22 transition metals missed by 0.4 eV per atom on average, and a compound carries its elements' errors in proportion.", "Without spin–orbit coupling, which lowers free atoms of Tl, Pb, Bi and Po, the cohesive energy is too high.", "A label such as Sc1 counts that element's sites, in the structure's order.", "The formation energy is relative to hcp Tl, hcp Sc (ferromagnetic in r²SCAN, unlike the real metal; the moments lower that metal by about 40 meV per Sc atom) and orthorhombic S₈.", "Our list of phases has no other structure of this formula, so none was compared.", "The gap in r²SCAN is typically 20 to 30% too narrow, by our tests."], "values": {"formation_energy_eV_per_atom": -2.014, "energy_above_hull_meV_per_atom": 15, "cohesive_energy_eV_per_atom": 5.29, "band_gap_eV": 1.8, "gap_is_direct": false, "least_direct_gap_eV": 2.02, "density_g_per_cm3": 3.61, "volume_Å3_per_atom": 22.52, "magnetic_order": "none", "formation_energy_with_spin_orbit_eV_per_atom": -2.001, "band_gap_with_spin_orbit_eV": 1.72, "least_direct_gap_with_spin_orbit_eV": 2.0, "dimensions_of_bonding": 3, "is_polar": false, "nearest_neighbours_Å": {"Sc–S": 2.51, "Tl–S": 3.42}, "neighbours": {"Tl": "10 S (4 at 3.42, 4 at 3.75 and 2 at 3.88 Å) and 2 Tl at 3.72 Å", "Sc1 and Sc3": "6 S at 2.51 to 2.71 Å [ScS₆ octahedron, angles 82 to 96°]", "Sc2": "6 S (2 at 2.51, 2 at 2.57 and 2 at 2.73 Å) [ScS₆ octahedron, angles 82 to 103°]", "S1": "4 Sc (2 at 2.55, 1 at 2.57 and 1 at 2.60 Å) and 1 Tl at 3.88 Å", "S2": "5 Sc (1 at 2.57, 2 at 2.71 and 2 at 2.73 Å)", "S3": "3 Sc (2 at 2.51 and 1 at 2.52 Å) and 2 Tl at 3.75 Å", "S4": "3 Sc (2 at 2.51 and 1 at 2.60 Å) and 2 Tl at 3.42 Å"}, "shortest_distances_of_other_pairs_Å": {"Sc–Sc": 3.41}, "lowest_mixture_of_other_formulas": [{"formula": "TlSc3S5", "space_group": "Pnma", "share_of_atoms": 0.643, "formation_energy_eV_per_atom": -1.936, "structure_is_by_analogy": true}, {"formula": "Sc2S3", "space_group": "Fddd", "share_of_atoms": 0.357, "formation_energy_eV_per_atom": -2.197, "structure_is_from": "the Materials Project"}], "energy_above_that_mixture_meV_per_atom": 15}, "structure": {"cell": {"a": 19.15, "b": 3.724, "c": 9.145, "beta": 104.8}, "sites": [["Tl", "2a", 0, 0, 0], ["Sc", "2d", 0, 0.5, 0.5], ["Sc", "4i", 0.1556, 0, 0.4561], ["Sc", "4i", 0.2038, 0, 0.8417], ["S", "4i", 0.0782, 0, 0.6485], ["S", "4i", 0.2677, 0, 0.3505], ["S", "4i", 0.3312, 0, 0.0078], ["S", "4i", 0.4187, 0, 0.6889]], "relaxed_in": "r²SCAN", "before_relaxation": {"source": "a calculated one from the Alexandria database", "space_group": "C2/m", "cell": {"a": 19.2, "b": 3.729, "c": 9.199, "beta": 104.93}, "sites": [["Tl", "2a", 0, 0, 0], ["Sc", "2d", 0, 0.5, 0.5], ["Sc", "4i", 0.1556, 0, 0.4573], ["Sc", "4i", 0.2043, 0, 0.8415], ["S", "4i", 0.0784, 0, 0.6487], ["S", "4i", 0.2674, 0, 0.3503], ["S", "4i", 0.3313, 0, 0.0089], ["S", "4i", 0.4188, 0, 0.6882]]}}, "notes_on_the_results": {"notes": ["Through its 10 S, Tl shares faces with 2 Tl and 2 Sc, edges with 6 Sc, and corners with 14 Sc. Through its 6 S, Sc1 shares edges with 4 Tl and 6 Sc, and corners with 4 Sc (Sc–S–Sc 133°). Through its 6 S, Sc2 shares a face with 1 Sc, edges with 1 Tl and 6 Sc, and corners with 3 Tl and 4 Sc (Sc–S–Sc 125 to 137°). Through its 6 S, Sc3 shares faces with 1 Tl and 1 Sc, edges with 4 Sc, and corners with 4 Tl and 6 Sc (Sc–S–Sc 125 to 137°).", "The relaxed crystal is itself among the listed phases, one from Alexandria.", "No moments survive from a start with parallel spins.", "The band gap is indirect, from Γ to the zone-boundary point k = (0.5, 0.5, 0). The least direct gap lies at Γ. Here k is in the reciprocal axes of the conventional cell."]}, "run_times": {"relaxation_and_ground_state": ["The learned potential PET-MAD, first guess at the structure, which DFT may not use (14 atoms): 11 s on 4 vCPUs (Intel Xeon).", "Our DFT code, r²SCAN single point, 2 runs (14 atoms): 9 s (24 k-points) and 19 s (36 k-points, spin-polarised) on 4 vCPUs (Intel Xeon).", "Our DFT code, r²SCAN relaxation, 2 runs (14 atoms): 19 s (144 k-points, 2 steps) and 32 s (36 k-points, 5 steps) on 4 vCPUs (Intel Xeon).", "Our DFT code, r²SCAN single point with band energies (14 atoms, 36 k-points, bands at 61 k-points): 15 s on 4 vCPUs (Intel Xeon 6975P-C).", "Our DFT code, r²SCAN single point with band energies (14 atoms, 36 k-points, bands at 17 k-points): 6 s on 16 vCPUs (AMD EPYC).", "Our DFT code, r²SCAN+SOC single point with band energies (14 atoms, 24 k-points, bands at 8 k-points): 11 s on 16 vCPUs (AMD EPYC).", "Together these used 12 vCPU-minutes."]}}